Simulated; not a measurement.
{"formula": "Ba3Mn2PtO9", "space_group": "R-3m", "property": "electronic permittivity and Born charges", "method": {"name": "HSE06 perturbation theory, with the ions held, on the structure from r²SCAN+U (U = 1.7 eV on Mn), in its magnetic order", "program": "dft", "known_error": "In our tests of HSE06 on 15 magnetic insulators, beside four in which it gave no value or didn't finish, the electronic permittivity was typically 6% from the measured one, and no crystal's mean error was much over 10%, except in two compounds of Eu, whose values were 20 and 51% too high."}, "notes": ["The indices and the reflectance, at normal incidence, hold well below the gap and above the vibrations, and the polarisability is by Clausius and Mossotti's relation. A single permittivity is a mean over directions, and the single index and the reflectance follow from the mean electronic permittivity. The principal indices are listed lowest first, and the birefringence is their spread.", "Tensors have x along a and y in the plane of a and b, and a Born tensor is that of the atom at its site's listed position, with a row for each direction of the field. An element's sites are numbered in the structure's order.", "The structure's stability wasn't tested in HSE06.", "The values leave out spin–orbit coupling.", "The remaining notes are on the crystal's structure and ground state.", "In our tests on oxides, the gap in r²SCAN with a U missed measured ones by 0.5 eV on average, and was about as often too wide as too narrow.", "With spin–orbit coupling a gap in r²SCAN+U is usually too narrow, so it needn't be nearer the real one than the gap without.", "r²SCAN+U can choose the wrong magnetic order, or give one to a crystal that really has none."], "values": {"electronic_permittivity": 5.26, "refractive_index": 2.29, "principal_refractive_indices": [2.165, 2.165, 2.53], "birefringence": 0.365, "reflectance_below_the_gap": 0.154, "electronic_polarisability_Å3_per_formula_unit": 28.3, "electronic_permittivity_tensor": [[4.69, 0, 0], [0, 4.69, 0], [0, 0, 6.4]], "born_charges_e": [{"site": "Ba1", "mean": 3.11, "tensor": [[3.3, 0, 0], [0, 3.3, 0], [0, 0, 2.73]]}, {"site": "Ba2", "mean": 2.89, "tensor": [[3.02, 0, 0], [0, 3.02, 0], [0, 0, 2.62]]}, {"site": "Mn", "mean": 4.95, "tensor": [[4.37, 0, 0], [0, 4.37, 0], [0, 0, 6.1]]}, {"site": "Pt", "mean": 2.56, "tensor": [[1.23, 0, 0], [0, 1.23, 0], [0, 0, 5.23]]}, {"site": "O1", "mean": -2.94, "tensor": [[-1.49, 0, 0], [0, -4.35, 1.7], [0, 2.3, -2.97]]}, {"site": "O2", "mean": -2.09, "tensor": [[-1.99, 0.41, 0.05], [0.41, -1.52, -0.03], [-0.26, 0.15, -2.75]]}]}, "structure": {"cell": {"a": 5.663, "c": 21.804}, "sites": [["Ba", "3a", 0, 0, 0], ["Ba", "6c", 0, 0, 0.2228], ["Mn", "6c", 0, 0, 0.3793], ["Pt", "3b", 0, 0, 0.5], ["O", "9e", 0.5, 0, 0], ["O", "18h", 0.1495, 0.8505, 0.5633]], "relaxed_in": "r²SCAN+U (U = 1.7 eV on Mn)", "starting_structure": "a guess, made by putting other elements into another crystal's structure, and relaxing or resizing it with learned potentials"}, "ground_state": {"method": "r²SCAN+U", "program": "dft", "energy_above_hull_meV_per_atom": 7, "magnetic_order": "antiferromagnetic"}, "run_times": {"this_property": ["HSE06 single point (15 atoms, 25 k-points, spin-polarised): 44 s on 16 vCPUs (Intel Xeon).", "HSE06 DFPT permittivity and Born charges with their ground state (15 atoms, 25 k-points, further k-points of its own for the field's response, spin-polarised): 3.8 min on 32 vCPUs (Intel Xeon).", "Together these used 2.2 vCPU-hours."]}}